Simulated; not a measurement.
{"series": "Capture at the (+1/0) level of S_O in wurtzite ZnO, alone and with a neighbouring defect", "what_changes": "the neighbour", "about": "These values are gathered from the members' own records, and the series may have further members that aren't given here. A pair of members is compared in the methods that have both. The methods disagree on it if two put it in opposite orders, each by more than any stated margin, and it's otherwise too close to tell if one is within that margin. Signs are counted likewise. A percentage is null where the mean size is within the margin. Agreement between methods doesn't show that they're right.", "quantities": [{"quantity": "the level above the valence band, in eV", "methods_and_checks": ["DFT, in supercells of 120 to 224 sites, with the screened hybrid HSE06, r²SCAN with 1/ε∞ of exact exchange (DD-r²SCAN), the middle-range hybrid HISS and plain r²SCAN. Each has its own band edges and its own curves, along the line between the two charges' minima. A small v is a vacancy. HSE06's levels passed their lab check, missing 55 measured ones, mostly in Si, Ge and GaN, by 0.13 eV on average (10% of the gap), while HISS's and r²SCAN's failed it. HSE06's differences within a host missed by 0.14 eV, nearly their own mean size, its only three in oxides were about 0.4 eV too shallow, and no gate oxide or silicon nitride was checked."], "members": [{"member": "S_O–v_O", "note": "+1 is never the stable charge.", "HSE06": 1.4, "DD-r²SCAN": 1.94, "HISS": 2.05}, {"member": "Li_Zn–S_O", "note": "0 is never the stable charge. Its own record has further notes. It's outside the gap in r²SCAN.", "HSE06": 1.16, "DD-r²SCAN": 1.43, "HISS": 1.63}, {"member": "Na_Zn–S_O", "note": "0 is never the stable charge. Its own record has further notes. In Na_Zn–S_O(+1), Na has left its site.", "HSE06": 1.24, "DD-r²SCAN": 1.49, "HISS": 1.69}, {"member": "S_O–S_O", "note": "+1 is never the stable charge. Its own record has further notes. It's outside the gap in r²SCAN.", "HSE06": 0.45, "DD-r²SCAN": 0.82, "HISS": 0.8, "r²SCAN": -0.1}, {"member": "Cu_Zn–S_O", "HSE06": 0.49, "HISS": 0.73, "r²SCAN": 0.15}, {"member": "Ag_Zn–S_O", "note": "+1 is never the stable charge. Its own record has further notes. It's outside the gap in r²SCAN.", "HSE06": 0.56, "DD-r²SCAN": 0.84, "HISS": 0.83}, {"member": "S_O–Sn_Zn", "note": "+1 is never the stable charge. Its own record has further notes. It's outside the gap in r²SCAN.", "HSE06": 2.4, "DD-r²SCAN": 2.91, "HISS": 3.04, "r²SCAN": 1.43}]}, {"quantity": "the mean of the two charges' relaxation energies, in eV", "methods_and_checks": ["DFT, in supercells of 120 to 224 sites, with the screened hybrid HSE06, r²SCAN with 1/ε∞ of exact exchange (DD-r²SCAN), the middle-range hybrid HISS and plain r²SCAN. Each has its own band edges and its own curves, along the line between the two charges' minima. A small v is a vacancy. These missed their lab check: 20 in HSE06, mostly in GaN, were too large by 0.17 eV on average (53% of their mean), as an offset and not a factor, though changes within a host were good to 28%."], "members": [{"member": "S_O–v_O", "note": "+1 is never the stable charge.", "HSE06": 1.03, "DD-r²SCAN": 1.11, "HISS": 1.2, "r²SCAN": 0.83}, {"member": "Li_Zn–S_O", "note": "0 is never the stable charge. Its own record has further notes. HSE06's, DD-r²SCAN's, HISS's and r²SCAN's rest on an extended curve.", "HSE06": 2.26, "DD-r²SCAN": 2.39, "HISS": 2.72}, {"member": "Na_Zn–S_O", "note": "0 is never the stable charge. Its own record has further notes. In Na_Zn–S_O(+1), Na has left its site. HSE06's, DD-r²SCAN's and HISS's rest on an extended curve. In HSE06 the relaxation energy of Na_Zn–S_O(+1) is from a calculated point that the curves leave out, where the carrier has partly spread.", "HSE06": 2.24, "DD-r²SCAN": 2.41, "HISS": 2.83}, {"member": "S_O–S_O", "note": "+1 is never the stable charge. Its own record has further notes. r²SCAN's rests on an extended curve.", "HSE06": 0.66, "DD-r²SCAN": 0.71, "HISS": 0.79}, {"member": "Cu_Zn–S_O", "note": "r²SCAN's rests on an extended curve.", "HSE06": 0.62, "DD-r²SCAN": 0.65, "HISS": 0.71}, {"member": "Ag_Zn–S_O", "note": "+1 is never the stable charge. Its own record has further notes.", "HSE06": 0.85, "HISS": 1.0}, {"member": "S_O–Sn_Zn", "note": "+1 is never the stable charge. Its own record has further notes. HSE06's and r²SCAN's rest on an extended curve.", "HSE06": 0.65, "DD-r²SCAN": 0.7, "HISS": 0.81, "r²SCAN": 0.48}]}, {"quantity": "the classical barrier to capturing an electron, in eV, where the level is in the gap and the curves give one under 2.5", "methods_and_checks": ["DFT, in supercells of 120 to 224 sites, with the screened hybrid HSE06, r²SCAN with 1/ε∞ of exact exchange (DD-r²SCAN), the middle-range hybrid HISS and plain r²SCAN. Each has its own band edges and its own curves, along the line between the two charges' minima. A small v is a vacancy. These missed their lab check: half of 16 in HSE06 were 0.12 to 2.3 eV where the measured activation energy is under 0.09, so a high one doesn't show that the real capture is slow."], "members": [{"member": "S_O–v_O", "note": "+1 is never the stable charge. HSE06's rests on an extended curve.", "HSE06": 0.0, "DD-r²SCAN": 0.03, "HISS": 0.01, "r²SCAN": 0.0}, {"member": "Li_Zn–S_O", "note": "0 is never the stable charge. Its own record has further notes. HSE06's rests on an extended curve."}, {"member": "Na_Zn–S_O", "note": "0 is never the stable charge. Its own record has further notes. In Na_Zn–S_O(+1), Na has left its site. HSE06's is 0.3 to 0.4, by where the extension begins. DD-r²SCAN's rests on an extended curve."}, {"member": "S_O–S_O", "note": "+1 is never the stable charge. Its own record has further notes."}, {"member": "Cu_Zn–S_O", "note": "HSE06's, DD-r²SCAN's and HISS's rest on an extended curve."}, {"member": "Ag_Zn–S_O", "note": "+1 is never the stable charge. Its own record has further notes."}, {"member": "S_O–Sn_Zn", "note": "+1 is never the stable charge. Its own record has further notes.", "HSE06": 0.09, "DD-r²SCAN": 0.01, "HISS": 0.04}]}, {"quantity": "the classical barrier to capturing a hole, in eV, where the level is in the gap and the curves give one under 2.5", "methods_and_checks": ["DFT, in supercells of 120 to 224 sites, with the screened hybrid HSE06, r²SCAN with 1/ε∞ of exact exchange (DD-r²SCAN), the middle-range hybrid HISS and plain r²SCAN. Each has its own band edges and its own curves, along the line between the two charges' minima. A small v is a vacancy. These missed their lab check: half of 16 in HSE06 were 0.12 to 2.3 eV where the measured activation energy is under 0.09, so a high one doesn't show that the real capture is slow."], "members": [{"member": "S_O–v_O", "note": "+1 is never the stable charge.", "HSE06": 0.06, "r²SCAN": 0.04}, {"member": "Li_Zn–S_O", "note": "0 is never the stable charge. Its own record has further notes. DD-r²SCAN's rests on an extended curve."}, {"member": "Na_Zn–S_O", "note": "0 is never the stable charge. Its own record has further notes. In Na_Zn–S_O(+1), Na has left its site. DD-r²SCAN's rests on an extended curve."}, {"member": "S_O–S_O", "note": "+1 is never the stable charge. Its own record has further notes. DD-r²SCAN's and HISS's rest on an extended curve.", "HSE06": 0.0, "DD-r²SCAN": 0.03, "HISS": 0.01}, {"member": "Cu_Zn–S_O", "note": "DD-r²SCAN's and r²SCAN's rest on an extended curve.", "HSE06": 0.01, "DD-r²SCAN": 0.03, "HISS": 0.0, "r²SCAN": 0.05}, {"member": "Ag_Zn–S_O", "note": "+1 is never the stable charge. Its own record has further notes.", "HSE06": 0.01, "DD-r²SCAN": 0.02, "HISS": 0.0}, {"member": "S_O–Sn_Zn", "note": "+1 is never the stable charge. Its own record has further notes."}]}]}